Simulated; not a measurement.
{"formula": "Ag3NpCl7", "space_group": "Cm", "property": "relaxed structure and formation energy", "method": {"name": "r²SCAN+U (U = 1 eV on Np)", "program": "dft", "known_error": "On 18 oxides and halides of Np and Pu in our tests, each left out of the fit of its elements' energies, it missed measured formation enthalpies by 0.04 eV per atom on average, but, partly against estimated enthalpies, it put some halides 0.05 to 0.27 too low."}, "notes": ["A learned potential took the relaxation's first steps, and DFT finished it. No distortion of lower symmetry was looked for, except any that an order of spins or orbitals brings, so the crystal may be unstable against one.", "The values with spin–orbit coupling rest on a further run, with no atom moved and the spins started along c. All the others leave it out.", "The hull is built from a list of measured and predicted phases of these elements, in the same method. Most of those were relaxed by a learned potential and then loosely by DFT, which in a few left the potential's cell as it was.", "The energies of the metals with a U, and of O₂, F₂ and Cl₂, each have a shift that is fitted to measured formation enthalpies.", "In our tests on halides, partly against estimated enthalpies, the method favoured trivalent Np too much, by up to 0.25 eV per atom, which bears on the energy above the hull.", "A label such as Ag1 counts that element's sites, in the structure's order.", "The formation energy is relative to fcc Ag, Np's fitted energy and Cl₂'s fitted energy.", "Our list of phases has no other structure of this formula, so none was compared.", "The moments on neptunium are the spins alone, without the orbital moment, which opposes the spin and is usually as large or larger. The real moments on neptunium, and their order, may be quite different, or they may vanish.", "Neptunium has no stable isotope, so this crystal is radioactive.", "Its gap is called direct or indirect in the zone of the magnetic cell, which is twice as large as the crystal's primitive cell and folds its bands.", "The formation energy isn't corrected for spin–orbit coupling.", "In our tests on NpO₂ and PuO₂, the gap in r²SCAN+U was 0.9 to 1.4 eV too narrow (against the measured gaps in McCleskey et al., J. Appl. Phys. 113, 013515, 2013).", "r²SCAN+U can choose the wrong magnetic order, or give one to a crystal that really has none."], "caution": "Some of these results are doubtful; see the notes after them.", "structure": {"cell": {"a": 12.519, "b": 7.622, "c": 9.079, "beta": 132.99}, "sites": [["Ag", "2a", 0, 0, 0], ["Ag", "4b", 0.0251, 0.2712, 0.6031], ["Np", "2a", 0.5193, 0, 0.1033], ["Cl", "2a", 0.4538, 0, 0.7616], ["Cl", "2a", 0.571, 0, 0.4464], ["Cl", "2a", 0.9712, 0, 0.6938], ["Cl", "4b", 0.2101, 0.2502, 0.2424], ["Cl", "4b", 0.3248, 0.2496, 0.9587]], "relaxed_in": "r²SCAN+U (U = 1 eV on Np)", "before_relaxation": {"source": "a calculated one from the Alexandria database", "space_group": "Cm", "cell": {"a": 13.294, "b": 7.686, "c": 8.794, "beta": 129.81}, "sites": [["Ag", "2a", 0, 0, 0], ["Ag", "4b", 0.0623, 0.2607, 0.6692], ["Np", "2a", 0.4952, 0, 0.0955], ["Cl", "2a", 0.4499, 0, 0.7588], ["Cl", "2a", 0.5448, 0, 0.4452], ["Cl", "2a", 0.948, 0, 0.6609], ["Cl", "4b", 0.1668, 0.2552, 0.2288], ["Cl", "4b", 0.3189, 0.25, 0.9589]]}}, "values": {"formation_energy_eV_per_atom": -1.253, "energy_above_hull_meV_per_atom": 46, "band_gap_eV": 1.21, "gap_is_direct": false, "least_direct_gap_eV": 1.24, "density_g_per_cm3": 4.24, "volume_Å3_per_atom": 28.8, "magnetic_order": "antiferromagnetic", "kind_of_order_is_decided_in_this_method": false, "net_moment_μB_per_formula_unit": 0.0, "band_gap_with_spin_orbit_eV": 1.17, "dimensions_of_bonding": 3, "is_polar": true, "nearest_neighbours_Å": {"Ag–Cl": 2.48, "Np–Cl": 2.61}, "neighbours": {"Ag1 and Ag2": "5 Cl at 2.48 to 2.95 Å [AgCl₅ square pyramid]", "Np": "6 Cl (3 at 2.61, 2 at 2.63 and 1 at 2.72 Å) [NpCl₆ octahedron, angles 87 to 94°]", "Cl1 and Cl2": "1 Np at 2.61 to 2.72 Å and 2 Ag at 2.55 to 2.77 Å", "Cl3": "3 Ag (2 at 2.48 and 1 at 2.55 Å)", "Cl4 and Cl5": "1 Np at 2.61 to 2.63 Å and 2 Ag at 2.73 to 2.95 Å"}, "shortest_distances_of_other_pairs_Å": {"Ag–Ag": 3.49, "Ag–Np": 3.89}, "lowest_mixture_of_other_formulas": [{"formula": "Ag2NpCl6", "space_group": "Pnnm", "share_of_atoms": 0.818, "formation_energy_eV_per_atom": -1.448, "structure_is_from": "OQMD"}, {"formula": "AgCl", "space_group": "Fm-3m", "share_of_atoms": 0.182, "formation_energy_eV_per_atom": -0.63, "structure_is_from": "the Materials Project"}], "energy_above_that_mixture_meV_per_atom": 46}, "notes_on_the_results": {"notes": ["The crystal's relaxation moved far from the starting structure.", "Through its 5 Cl, Ag1 shares edges with 2 Np, and corners with 6 Ag (Ag–Cl–Ag 116 to 133°). Through its 5 Cl, Ag2 shares an edge with 1 Ag, and corners with 4 Ag (Ag–Cl–Ag 113 to 133°) and 4 Np. Through its 6 Cl, Np shares edges with 2 Ag, and corners with 8 Ag.", "The magnetic order is undecided, since the lowest states are too close to rank with confidence. The spins lie 7.3 Å or more apart and hardly couple, so they would be paramagnetic at all but the lowest temperatures.", "The gap depends on the order: in r²SCAN+U and on the same k-points, another state, with a net moment of 3.0 μB per formula unit, has a gap that is 0.09 eV narrower.", "Occupations of the f shells' natural orbitals, out of 1 for each spin, with U = 1 eV on Np: Np, majority 1.00 × 3, 0.17, 0.15, 0.14, 0.00 and minority 0.10, 0.09 × 2, 0.03 × 3, 0.00. These 5f orbitals are found without spin–orbit coupling, which would mix them, so the real states are combinations of them.", "The electrons with a U may settle in several states, and this is the lowest that a search found in this cell."]}, "run_times": {"relaxation_and_ground_state": ["The learned potential PET-OMat, first guess at the structure, which DFT may not use (11 atoms): 11 s on 4 vCPUs (AMD EPYC).", "r²SCAN+U single point, 9 runs: from 28 s (22 atoms, 9 k-points, spin-polarised, light settings) to 1.9 min (22 atoms, 16 k-points, spin-polarised, light settings) on 4 vCPUs (Intel Xeon), summing to 10 min.", "r²SCAN+U single point, 11 runs (spin-polarised): from 20 s (11 atoms, 96 k-points, light settings) to 2.6 min (22 atoms, 60 k-points) on 16 vCPUs (Intel Xeon), summing to 11 min.", "r²SCAN+U search for the lowest filling of the orbitals, 2 runs (spin-polarised, light settings): 23 s (11 atoms, 2×2×2 k-mesh) and 45 s (22 atoms, 4 k-points) on 4 vCPUs (Intel Xeon).", "r²SCAN+U relaxation, 4 runs (spin-polarised): from 42 s (11 atoms, 32 k-points, 2 steps) to 12 min (22 atoms, 18 k-points, 17 steps) on 16 vCPUs (Intel Xeon), summing to 20 min.", "r²SCAN+U single point with band energies, 4 runs (22 atoms, spin-polarised): from 59 s (16 k-points, bands at 12 k-points) to 3.2 min (60 k-points, bands at 50 k-points) on 16 vCPUs (Intel Xeon), summing to 8.6 min.", "r²SCAN+U+SOC single point with band energies (22 atoms, 16 k-points, bands at 12 k-points): 8.2 min on 16 vCPUs (Intel Xeon).", "Together these used 14 vCPU-hours."]}}